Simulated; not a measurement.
{"formula": "RhSbSe", "space_group": "Pca2_1", "property": "orbital make-up of the electronic states", "method": {"name": "r²SCAN, with Löwdin's projections of the states", "program": "our DFT code", "known_error": "In our tests on 61 crystals, our DFT code and VASP agreed within 0.05 eV on a centre and 1 point on a share nine times in ten, but another choice of orbitals often changes a share by 10 to 60% of itself, and typically moves a centre by 0.1 eV, or by 0.3 for an early metal's d and 0.7 for a metal's p."}, "notes": ["Our DFT code projects the states on free atoms' orbitals, made orthogonal by Löwdin's method, and our own script averages over energy, so counts and shares are approximate.", "A shell's centre is the mean energy of the middle 80% of its filled states, over all its element's atoms, and its marks are the means around their 10% and 90% points. Its count includes its share of the bonds, so a formally empty shell has one too.", "Energies are from the valence-band top, and states are counted down to −12 eV, or −17 for Sb 5s, Sb 5p and Se 4p. A shell may have gaps between its marks, so its centre is a mean and needn't be a level. Weight in a distant band can pull a mark far out, and the centre too.", "The shares of the highest filled and the lowest empty state are means over any states that are degenerate with them. Those within 0.3 eV can differ, since a flatter band nearby can outweigh that state.", "The rest of the states lies in shells that aren't named, such as most elements' outer s, or in no orbital, as between the atoms. Most metals' empty p shells aren't projected on, so their neighbours' counts and shares take in part of that weight.", "These states are calculated without spin–orbit coupling, which would split Sb 5p and Se 4p."], "caution": "The crystal's structure or ground state is in some doubt; see the notes after the results.", "structure": {"cell": {"a": 6.228, "b": 6.228, "c": 6.218}, "sites": [["Rh", "4a", 0.0011, 0.2449, 0], ["Sb", "4a", 0.1207, 0.6283, 0.1209], ["Se", "4a", 0.1228, 0.1275, 0.3783]], "relaxed_in": "r²SCAN", "starting_structure": "a calculated one from the Alexandria database"}, "values": {"filled_shells": {"Rh 4d": {"electrons_per_atom": 8.3, "centre_eV": -2.33, "lower_mark_eV": -4.6, "upper_mark_eV": -1.0}, "Sb 5s": {"electrons_per_atom": 1.6, "centre_eV": -9.15, "lower_mark_eV": -11.2, "upper_mark_eV": -4.8}, "Sb 5p": {"electrons_per_atom": 3.0, "centre_eV": -3.2, "lower_mark_eV": -7.1, "upper_mark_eV": -0.7}, "Se 4p": {"electrons_per_atom": 4.4, "centre_eV": -3.46, "lower_mark_eV": -5.9, "upper_mark_eV": -0.8}}, "shares_within_0.3_eV_of_the_valence_band_top_percent": {"Se 4p": 41, "Sb 5p": 31, "Rh 4d": 22, "Sb 5s": 1, "the rest": 5}, "shares_within_0.3_eV_of_the_conduction_band_bottom_percent": {"Rh 4d": 50, "Se 4p": 18, "Sb 5p": 13, "Sb 5s": 10, "the rest": 8}, "shares_of_the_highest_filled_state_percent": {"Se 4p": 45, "Sb 5p": 34, "Rh 4d": 17, "the rest": 5}, "shares_of_the_lowest_empty_state_percent": {"Rh 4d": 45, "Se 4p": 31, "Sb 5s": 12, "Sb 5p": 5, "the rest": 6}}, "ground_state": {"method": "r²SCAN", "program": "our DFT code", "energy_above_hull_meV_per_atom": 0, "magnetic_order": "none"}, "notes_on_the_results": {"notes": ["The remaining notes are on the crystal's structure and ground state.", "Without spin–orbit coupling, a narrow gap in r²SCAN of a compound of Sb, Te, Hg or Tl can be too wide as well as too narrow."]}, "run_times": {"this_property": ["Our DFT code, r²SCAN single point with density of states (12 atoms, 5×5×5 k-mesh, 9×9×9 k-mesh for the density of states): 45 s on 16 vCPUs (AMD EPYC)."]}}